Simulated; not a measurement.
{"title": "H₂O breaking the last Si–Si back bond of (*Si)SiBr₃, on Si(111), with one H on each top Si atom", "sort": "cleavage of the last back bond", "process": "chemical etching, by neutral molecules or atoms in a vacuum, with no ions, light or solvent", "equation": "(*Si)SiBr₃ + H₂O(g) → *SiH + SiBr₃(OH)(g)", "notation": "A star marks an atom that is bound to the rest of the solid, a dot a dangling bond, and (g) one molecule or atom in the gas.", "surface": "Si(111), with one H on each top Si atom. In place of one H, a further Si atom with Br, Br and Br was bound to the surface.", "molecules": ["H₂O, water"], "series": [{"series": "A molecule breaks one of a surface atom's bonds (the proton's relay: none; the surface: Si(111), with one H on each top Si atom; the site: 1; the bond: to *Si (a back bond); the atom's end groups: Br₃; the atom's bonds to the solid: 1; the added atom: Si)", "what_changes": "the etchant", "here": "H₂O"}, {"series": "A molecule breaks one of a surface atom's bonds (the etchant: H₂O; the proton's relay: none; the surface: Si(111), with one H on each top Si atom; the site: 1; the bond: to *Si (a back bond); the atom's bonds to the solid: 1; the added atom: Si)", "what_changes": "the atom's end groups", "here": "Br₃"}], "method": {"slab": "The slab was cut from the bulk crystal, with 3 bilayers and an H-capped back. The lowest bilayer and its H are held. For this record DFT relaxed all but the 27 held atoms of the slab's 75 (Si₅₅H₁₇Br₃), in a periodic cell of 11.53 by 11.53 Å at 120° (1.15 nm²) that is 27.5 Å high. The cell's sides and the held atoms' places were set beforehand, with our DFT code, another plane-wave PAW code.", "dft": "Plane-wave PAW DFT in VASP 6.6.1, with a cutoff of 500 eV, a 2×2 mesh of k-points shifted from Γ by 0.5 and 0.5 of a step, Gaussian smearing of 0.01 eV and a dipole correction. Each gas is one molecule in a box, at the same cutoff. The PAW datasets are VASP's Br_GW, H_GW, O_GW_new and Si, whose projectors are applied in real space on slabs. Structures were converged on r²SCAN+rVV10's own forces, to 0.03 eV/Å unless a doubt says otherwise, by our optimiser, in which a learned potential only chooses the next point. Each energy is then a single point from a fresh start, with its total moment held at a whole number. Where a closed shell on a slab had orbitals that polarise easily, or a narrow gap, a start with opposed moments was tried too, and a triplet if that won, if the gap was narrow or, in r²SCAN+rVV10, if one atom had filled and empty levels close together. A molecule with a small gap was tried at other total moments. Other methods began from r²SCAN+rVV10's moments, and on a slab kept an open shell's total. The lowest state is given, and that search can miss a lower one. The values in HSE06-D3(BJ), rev-vdW-DF2 and RPBE are such single points on r²SCAN+rVV10's structures, and not those methods' own minima or saddles. RPBE has no dispersion term, so can put a state that dispersion binds, as it does a large adsorbed molecule, far too high. Short launches in RPBE start each run, seed its spins, and print the charges of r²SCAN+rVV10's orbitals, which they then hold still. Their energies and forces, of which VASP can warn, aren't used. HSE06's exact exchange is on VASP's coarser grid (PRECFOCK = Fast), which by an estimate puts about 1% of such cases off by 0.02 to 0.05 eV, or over 10% of a small value.", "search": "Paths were searched with the potential PET-MAD (PET-MAD-S 1.6, learned from r²SCAN without spin), with D3(BJ) added. From 1 choice of reacting atoms it relaxed 109 poses with the bonds half made, tried to climb from 15 of them to saddles, and drove the bonds from 10 other starts, and found 11 paths, repeats included. 4 of the lowest paths were then tried in DFT. The record gives one that runs downhill from the gas if there is one, and otherwise the lowest, preferring those without side reactions. Each saddle has a negative curvature in DFT, and was followed down on both sides. A lower path, or another reaction altogether, may exist. Any barrier between the gas and the path's start wasn't searched for in DFT. Beside those counts, a second search from 29 new starts, with another learned potential, offered DFT two further paths. The lowest product was also sought by a second search, from new starts.", "clusters": "A value “on a cluster” is the slab's in HSE06-D3(BJ), plus the named method's less HSE06-D3(BJ)'s on H11Br3OSi5, which is cut from each structure around the reacting atoms, with H on its 9 cut bonds. A gas is its own cluster. Those runs are PySCF's, all-electron and scalar-relativistic (X2C), with density fitting and no counterpoise correction. The functionals are in x2c-TZVPPall with added diffuse functions, and the VV10 and rVV10 terms are evaluated on densities that were converged without them. Whatever the cluster leaves out, such as most of a molecule's binding by dispersion, stays the hybrid's. As a test of the cut, the change from r²SCAN+rVV10 to HSE06-D3(BJ) in the barrier differs by 0.01 eV between cluster and slab, or 1% of that value. In six steps of deposition, ωB97M-V's values on a cluster lay a mean 0.07 eV (6%) from its values on the whole slab in our DFT code, mostly binding more, and 0.19 eV (25%) for one adsorption.", "zero_point_terms": "They are harmonic, from the vibrations of 11 atoms at and around the reacting bonds, with all the others held. DFT's are from central differences of 0.03 Å, which soften the turning of an X–H, so that a free H₂'s or HF's reads up to about 200i cm⁻¹. "}, "known_errors": ["Where 17 saddles from the same search were set against experiments, mostly for small molecules on silicon and metals, r²SCAN+rVV10's energy from the gas was off by 0.38 eV on average (70% of their mean size), and too low in 16. Against seven measured activation energies of eliminations from silanes, halodisilanes and germanes in the gas, r²SCAN+rVV10 with zero-point terms was off by 0.18 eV on average (8%), and missed our mark on the changes between like reactions (0.28 eV off, or about 100% of their mean size). On those molecules ωB97M-V (7%) and CCSD(T) (5%) met our marks. The highest step of one atom's removal didn't predict the measured activation energies of eight whole etches of Si and SiO₂, and missed our mark. Three of those, all by halogens or their atoms, had a stage for which no path to a stable product was found, and the other five were off by 0.8 eV on average (about 80%). These checks, and any counts of repeated searches, are from calculations in our DFT code, another code. The quickest 26 of 28 steps that were searched afresh in both codes had the same sort of outcome, though in one a search found only a part of the path. Their r²SCAN+rVV10 barriers and other energies differed by a mean 0.018 eV (under 2%), and by at most 0.05 eV but for two reaction energies (0.13 and 0.28 eV), whose searches probably found different products. The other 2 weren't compared.", "In a random 44 steps with a whole barrier, a harder search from another seed moved that by a mean 0.04 eV (3%), and lowered no highest saddle by over 0.05 eV, but in two it found only a barrier 0.3 or 0.5 eV (5 or 48%) higher. Of eight with a partial or stray path, it lowered one by 1.05 eV (75% of those barriers' mean). Of 11 with no barrier, it gave a saddle in one. ", "Energies are electronic ones, extrapolated to no smearing, with no zero-point, thermal or entropy terms and no spin–orbit coupling. They hold for this slab and coverage, and the slab's size wasn't varied for this case."], "reacting_bonds": {"mechanism_searched": "The reacting Si atom gains OH, and the Si atom from which it parts gains H.", "site_and_mechanism": "directly", "bonds_to_form": ["Si72–O76", "Si46–H77"], "bonds_to_break": ["O76–H77", "Si72–Si46"]}, "outcome": "One saddle was found on the path.", "values": [{"quantity": "barrier", "definition": "The energy of the saddle less that of the path's start.", "eV": {"r²SCAN+rVV10": 1.81, "HSE06-D3(BJ)": 1.94, "rev-vdW-DF2": 1.79, "RPBE": 1.72, "ωB97M-V on a cluster": 1.98}, "agreement": "The slab's 3 methods with dispersion span 0.15 eV, or 8% of r²SCAN+rVV10's value.", "zero_point_term_to_add_eV": {"r²SCAN+rVV10": -0.06}}, {"quantity": "saddle's energy from the gas", "definition": "The energy of the saddle less that of the reactants apart. It's negative where the saddle lies below the gas's level.", "eV": {"r²SCAN+rVV10": 1.59, "HSE06-D3(BJ)": 1.75, "rev-vdW-DF2": 1.6, "RPBE": 1.79, "ωB97M-V on a cluster": 1.8}, "agreement": "The slab's 3 methods with dispersion agree on the sign, and span 0.16 eV, or 10% of r²SCAN+rVV10's value. RPBE, without dispersion, has the same sign as r²SCAN+rVV10.", "zero_point_term_to_add_eV": {"r²SCAN+rVV10": -0.02}}, {"quantity": "reverse barrier", "definition": "The energy of the saddle less that of the path's end.", "eV": {"r²SCAN+rVV10": 2.5, "HSE06-D3(BJ)": 2.35, "rev-vdW-DF2": 2.31, "RPBE": 2.71, "ωB97M-V on a cluster": 2.65}, "agreement": "The slab's 3 methods with dispersion span 0.19 eV, or 8% of r²SCAN+rVV10's value.", "zero_point_term_to_add_eV": {"r²SCAN+rVV10": -0.02}}, {"quantity": "largest rise", "definition": "Each method's own largest rise from one state to a later one, between the reactants and the products, among the states that it calculated. In r²SCAN+rVV10 it's from the path's start to the saddle.", "eV": {"r²SCAN+rVV10": 1.81, "HSE06-D3(BJ)": 1.94, "rev-vdW-DF2": 1.79, "RPBE": 1.79, "ωB97M-V on a cluster": 1.98}, "agreement": "The slab's 3 methods with dispersion span 0.15 eV, or 8% of r²SCAN+rVV10's value.", "zero_point_term_to_add_eV": {"r²SCAN+rVV10": -0.06}}, {"quantity": "adsorption energy", "definition": "The energy of the path's start less that of the reactants apart. It's negative where the gas binds, before it reacts. Only places near the reacting sites were searched.", "eV": {"r²SCAN+rVV10": -0.22, "HSE06-D3(BJ)": -0.19, "rev-vdW-DF2": -0.19, "RPBE": 0.08, "ωB97M-V on a cluster": -0.18}, "agreement": "The slab's 3 methods with dispersion agree on the sign, and span 0.03 eV, or 14% of r²SCAN+rVV10's value. RPBE, without dispersion, has the opposite sign to r²SCAN+rVV10.", "zero_point_term_to_add_eV": {"r²SCAN+rVV10": 0.03}}, {"quantity": "reaction energy", "definition": "The energy of the products apart less that of the reactants apart. It's negative where the step releases energy. The surface after was relaxed from this path's end, and may not be in its lowest form.", "eV": {"r²SCAN+rVV10": -0.59, "HSE06-D3(BJ)": -0.13, "rev-vdW-DF2": -0.35, "RPBE": -1.08, "ωB97M-V on a cluster": -0.42}, "agreement": "The slab's 3 methods with dispersion agree on the sign, and span 0.46 eV, or 78% of r²SCAN+rVV10's value. RPBE, without dispersion, has the same sign as r²SCAN+rVV10.", "zero_point_term_to_add_eV": {"r²SCAN+rVV10": -0.01}}, {"quantity": "reaction energy before anything leaves", "definition": "The energy of the path's end less that of the reactants apart.", "eV": {"r²SCAN+rVV10": -0.91, "HSE06-D3(BJ)": -0.6, "rev-vdW-DF2": -0.71, "RPBE": -0.91, "ωB97M-V on a cluster": -0.85}, "agreement": "The slab's 3 methods with dispersion agree on the sign, and span 0.31 eV, or 34% of r²SCAN+rVV10's value. RPBE, without dispersion, has the same sign as r²SCAN+rVV10.", "zero_point_term_to_add_eV": {"r²SCAN+rVV10": -0.01}}, {"quantity": "desorption energy of what leaves", "definition": "The energy of the products apart less that of the path's end. It includes the surface's relaxation afterwards, and no barrier to it was searched for.", "eV": {"r²SCAN+rVV10": 0.32, "HSE06-D3(BJ)": 0.47, "rev-vdW-DF2": 0.35, "RPBE": -0.17, "ωB97M-V on a cluster": 0.43}, "agreement": "The slab's 3 methods with dispersion agree on the sign, and span 0.15 eV, or 47% of r²SCAN+rVV10's value. RPBE, without dispersion, has the opposite sign to r²SCAN+rVV10.", "zero_point_term_to_add_eV": {"r²SCAN+rVV10": -0.01}}], "rate_constants": {"about": "log₁₀ of rates in s⁻¹ over one saddle at one site, by harmonic transition-state theory. Each takes its method's energies, and r²SCAN+rVV10's quantum vibrations of the atoms that the zero-point terms cover, with those under 50 cm⁻¹ raised to that. The spread is that of the methods with dispersion. It isn't the whole error, since tunnelling, other paths, anharmonic motion and the other atoms' entropy are left out. None is given where a barrier is too low for the theory, or from a molecule that the method binds by under 3kT. They haven't been checked against measurements, and aren't rates of growth or etching.", "tables": [{"of": "From the gas over the saddle. It's for a free site and an ideal gas at 1 Torr, and holds while adsorbed molecules mostly desorb again. None is given where they would mostly fill the site.", "rates": [{"celsius": 25, "log10_per_second": {"r²SCAN+rVV10": -24.1, "HSE06-D3(BJ)": -26.6, "rev-vdW-DF2": -24.2, "RPBE": -27.5, "ωB97M-V on a cluster": -27.6}, "spread_in_decades": 3.5}, {"celsius": 250, "log10_per_second": {"r²SCAN+rVV10": -12.8, "HSE06-D3(BJ)": -14.3, "rev-vdW-DF2": -12.8, "RPBE": -14.7, "ωB97M-V on a cluster": -14.8}, "spread_in_decades": 2.0}, {"celsius": 600, "log10_per_second": {"r²SCAN+rVV10": -6.6, "HSE06-D3(BJ)": -7.5, "rev-vdW-DF2": -6.7, "RPBE": -7.8, "ωB97M-V on a cluster": -7.8}, "spread_in_decades": 1.2}]}, {"of": "From the path's start over the saddle. The molecule can desorb instead, so this doesn't rank gases by how readily they react.", "rates": [{"celsius": 25, "log10_per_second": {"r²SCAN+rVV10": -18.7, "HSE06-D3(BJ)": -20.9, "rev-vdW-DF2": -18.4, "RPBE": null, "ωB97M-V on a cluster": -21.6}, "spread_in_decades": 3.2}, {"celsius": 250, "log10_per_second": {"r²SCAN+rVV10": -6.3, "HSE06-D3(BJ)": -7.5, "rev-vdW-DF2": -6.1, "RPBE": null, "ωB97M-V on a cluster": -8.0}, "spread_in_decades": 1.9}]}, {"of": "Backwards from the path's end over the saddle. The molecule can desorb instead, so this doesn't rank gases by how readily they react.", "rates": [{"celsius": 25, "log10_per_second": {"r²SCAN+rVV10": -29.4, "HSE06-D3(BJ)": -26.8, "rev-vdW-DF2": -26.1, "RPBE": null, "ωB97M-V on a cluster": -32.0}, "spread_in_decades": 5.9}, {"celsius": 250, "log10_per_second": {"r²SCAN+rVV10": -11.3, "HSE06-D3(BJ)": -9.8, "rev-vdW-DF2": -9.4, "RPBE": null, "ωB97M-V on a cluster": -12.8}, "spread_in_decades": 3.4}, {"celsius": 600, "log10_per_second": {"r²SCAN+rVV10": -1.7, "HSE06-D3(BJ)": -0.8, "rev-vdW-DF2": -0.6, "RPBE": null, "ωB97M-V on a cluster": -2.6}, "spread_in_decades": 2.0}]}]}, "notes": ["A separate search over sites and conformers found no product of this equation alone that lies more than 0.05 eV below this path's."], "states": {"about": "All of these are r²SCAN+rVV10's, unless a key names another method. An atom's number is its place in the cell, and a bonded neighbour is any atom within about 1.3 times the sum of the covalent radii, which at a saddle can be a mere contact. Energies count from the surface before the step, with any arriving gas far away. An imaginary wavenumber is from DFT's curvature along a direction that the optimiser's model gave, so its size is roughly a lower limit. Stiff vibrations are the harmonic ones above 1300 cm⁻¹, of the atoms around the reacting bonds alone. A slab's gap and edges are those of the whole thin slab at its k-points, surface states and underside included, so they aren't the material's own. Those points omit Γ, so they can overstate even the slab's gap, and serve only to compare states. Where a molecule has no bound empty level, its LUMO is a state of its box. The dipole is the whole cell's, and is positive where its positive end is on top. Bader's charges are left out where their basins were doubtful, and on a slab with covalent bonds between like atoms, where their signs can mislead. Hirshfeld's are on another scale, and are usually several times smaller. ", "in_order": [{"state": "the surface before the step", "is": "a minimum", "lengths_Å": {"Si72–Si46": 2.36}, "bonded_neighbours_Å": {"Si46": "Si43 2.36, Si72 2.36, Si37 2.36, Si45 2.36", "Si72": "Br73 2.22, Br74 2.22, Br75 2.22, Si46 2.36"}, "hirshfeld_charges_e": {"Si46": -0.01, "Si72": 0.21}, "gap_eV": {"r²SCAN+rVV10": 1.43, "HSE06-D3(BJ)": 1.85}, "band_edges_from_the_vacuum_eV": {"r²SCAN+rVV10": {"highest_filled": -5.34, "lowest_empty": -3.91}, "HSE06-D3(BJ)": {"highest_filled": -5.59, "lowest_empty": -3.74}}, "dipole_e_Å": -0.18}, {"state": "the arriving gas", "is": "a molecule of H₂O", "lengths_Å": {"O76–H77": 0.96}, "stiff_vibrations_per_cm": [1629, 3778, 3882], "bonded_neighbours_Å": {"O76": "H77 0.96, H78 0.96", "H77": "O76 0.96"}, "hirshfeld_charges_e": {"O76": -0.31, "H77": 0.15}, "homo_lumo_gap_eV": {"r²SCAN+rVV10": 7.19, "HSE06-D3(BJ)": 7.95}}, {"state": "the path's start", "is": "a minimum", "energy_eV": -0.22, "lengths_Å": {"Si72–O76": 4.36, "Si46–H77": 5.03, "O76–H77": 0.96, "Si72–Si46": 2.36}, "stiff_vibrations_per_cm": [1621, 3744, 3833], "bonded_neighbours_Å": {"Si46": "Si45 2.36, Si72 2.36, Si43 2.36, Si37 2.36", "Si72": "Br74 2.22, Br73 2.23, Br75 2.23, Si46 2.36", "O76": "H77 0.96, H78 0.96", "H77": "O76 0.96"}, "hirshfeld_charges_e": {"Si46": 0.0, "Si72": 0.22, "O76": -0.28, "H77": 0.12}, "gap_eV": {"r²SCAN+rVV10": 1.43, "HSE06-D3(BJ)": 1.86}, "dipole_e_Å": -0.12}, {"state": "the saddle", "is": "a saddle", "energy_eV": 1.59, "lengths_Å": {"Si72–O76": 1.76, "Si46–H77": 2.04, "O76–H77": 1.06, "Si72–Si46": 3.17}, "angles_deg": {"H77–O76–Si72": 101, "Si46–Si72–O76": 68, "O76–H77–Si46": 146, "Si72–Si46–H77": 44}, "imaginary_wavenumber_per_cm": 381, "stiff_vibrations_per_cm": [2154, 3538], "bonded_neighbours_Å": {"Si46": "Si43 2.36, Si37 2.36, Si45 2.39", "Si72": "O76 1.76, Br74 2.19, Br73 2.20, Br75 2.26", "O76": "H78 0.98, H77 1.06, Si72 1.76", "H77": "O76 1.06"}, "hirshfeld_charges_e": {"Si46": -0.07, "Si72": 0.32, "O76": -0.14, "H77": 0.09}, "gap_eV": {"r²SCAN+rVV10": 1.42, "HSE06-D3(BJ)": 1.85}, "dipole_e_Å": 0.14}, {"state": "the path's end", "is": "a minimum", "energy_eV": -0.91, "lengths_Å": {"Si72–O76": 1.62, "Si46–H77": 1.49, "O76–H77": 2.85, "Si72–Si46": 4.46}, "stiff_vibrations_per_cm": [2197, 3723], "bonded_neighbours_Å": {"Si46": "H77 1.49, Si43 2.34, Si37 2.34, Si45 2.35", "Si72": "O76 1.62, Br74 2.19, Br75 2.19, Br73 2.20", "O76": "H78 0.97, Si72 1.62", "H77": "Si46 1.49"}, "hirshfeld_charges_e": {"Si46": 0.06, "Si72": 0.35, "O76": -0.28, "H77": -0.08}, "gap_eV": {"r²SCAN+rVV10": 1.43, "HSE06-D3(BJ)": 1.85}, "dipole_e_Å": -0.15}, {"state": "the surface after the step", "is": "a minimum", "lengths_Å": {"Si46–H77": 1.5}, "stiff_vibrations_per_cm": [2144], "bonded_neighbours_Å": {"Si46": "H77 1.50, Si37 2.35, Si45 2.35, Si43 2.35", "H77": "Si46 1.50"}, "hirshfeld_charges_e": {"Si46": 0.06, "H77": -0.07}, "gap_eV": {"r²SCAN+rVV10": 1.43, "HSE06-D3(BJ)": 1.85}, "band_edges_from_the_vacuum_eV": {"r²SCAN+rVV10": {"highest_filled": -5.05, "lowest_empty": -3.62}, "HSE06-D3(BJ)": {"highest_filled": -5.27, "lowest_empty": -3.42}}, "dipole_e_Å": 0.0}, {"state": "the leaving gas", "is": "a molecule of SiHOBr₃", "lengths_Å": {"Si72–O76": 1.62}, "stiff_vibrations_per_cm": [3822], "bonded_neighbours_Å": {"Si72": "O76 1.62, Br73 2.18, Br75 2.20, Br74 2.20", "O76": "H78 0.96, Si72 1.62"}, "hirshfeld_charges_e": {"Si72": 0.35, "O76": -0.29}, "homo_lumo_gap_eV": {"r²SCAN+rVV10": 5.86, "HSE06-D3(BJ)": 6.54}}]}, "structures": {"about": "Positions in Å of the reacting groups and the atoms that hold them, with the vacuum along +z. The minima and saddles are r²SCAN+rVV10's. The slab is periodic in its plane, so two bonded atoms may be printed a cell apart.", "the path's start": "Si37 5.78 5.55 13.81; Si43 1.91 5.55 13.81; Si45 3.85 2.20 13.83; Si46 3.84 4.44 14.57; Si72 3.84 4.43 16.93; Br73 5.62 3.40 17.79; Br74 3.85 6.48 17.79; Br75 2.06 3.41 17.79; O76 3.84 0.11 17.46; H77 4.60 0.63 17.77; H78 3.09 0.69 17.62", "the saddle": "Si37 5.74 5.53 13.83; Si43 1.95 5.53 13.83; Si45 3.84 2.29 13.75; Si46 3.84 4.46 14.74; Si72 3.88 4.38 17.91; Br73 5.73 5.56 17.85; Br74 1.98 5.45 17.94; Br75 3.99 3.52 19.99; O76 3.86 2.76 17.19; H77 3.95 3.00 16.16; H78 4.36 2.01 17.57", "the path's end": "Si37 5.77 5.55 13.76; Si43 1.92 5.55 13.76; Si45 3.84 2.22 13.78; Si46 3.84 4.45 14.51; Si72 3.99 3.38 18.84; Br73 5.81 4.56 18.48; Br74 2.21 4.65 18.71; Br75 4.12 2.52 20.86; O76 3.82 2.22 17.72; H77 3.84 4.49 16.00; H78 4.61 1.84 17.32"}, "run_times": ["relaxations with the learned potential PET-MAD and D3(BJ) (75 atoms): 36 s on 8 vCPUs (AMD EPYC).", "search for the step's paths with the learned potential PET-MAD and D3(BJ) (78 atoms): 2,660 s on 16 vCPUs (AMD EPYC).", "starts for a second search with the learned potential PET-MAD and D3(BJ) (78 atoms): 116 s on 8 vCPUs (Intel Xeon).", "searches for saddles and their ends with a learned potential, and not DFT (78 atoms): 53 s on one shared H100.", "single points on a second search's paths with the learned potential PET-MAD and D3(BJ) (78 atoms): 106 s on 4 vCPUs (AMD EPYC).", "search for the lowest product with the learned potential PET-MAD and D3(BJ) (78 atoms): 94 s on 16 vCPUs (AMD EPYC).", "first guesses at the step's saddles with the learned potential PET-MAD and D3(BJ) (78 atoms): 225 s on 16 vCPUs (AMD EPYC).", "relaxations with a learned potential, and not DFT (72 atoms): 7 s on one shared H100.", "checks of the proposed structures with the learned potential PET-MAD and D3(BJ) (78 atoms): 28 s on 8 vCPUs (AMD EPYC).", "single points of a molecule or a capped cluster in HSE06-D3(BJ), ωB97M-V, r²SCAN+rVV10, in a triple-zeta basis, in PySCF, 4 runs (17 to 20 atoms): 138 to 186 s each on 16 vCPUs (AMD EPYC).", "single points of a molecule or a capped cluster in HSE06-D3(BJ), ωB97M-V, r²SCAN+rVV10, in a triple-zeta basis, in PySCF, 3 runs (3 to 14 atoms): 12 to 56 s each on 8 vCPUs (AMD EPYC, Intel Xeon)."]}